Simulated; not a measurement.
{"formula": "RbZrS2F", "space_group": "P2_1/m", "property": "lattice thermal conductivity", "of": {"temperature_K": 600}, "method": {"name": "the phonons' Boltzmann equation with three-phonon, four-phonon and isotope scattering, and wave-like tunnelling between branches, on forces from r²SCAN+rVV10", "program": "The DFT code, phono3py 4.13 and FourPhonon 1.3, with our own scripts for the force constants", "known_error": "In our tests near 300 K, some in PBEsol, crystals that were too anharmonic for this method or had imaginary modes came out at 0.3 to 4 times the measured value."}, "notes": ["The crystal is taken as perfectly ordered, and any mixing of its elements on one kind of site, as in a solid solution, would usually lower the conductivity, and greatly if their masses differ widely.", "An element's sites are numbered in the order in which the structure lists them.", "Wavevectors q are in the reciprocal axes of the conventional cell.", "The remaining notes are on the crystal's structure and ground state.", "The gap in r²SCAN+rVV10 is typically 20 to 30% too narrow, by our tests."], "caution": "Some of these results are doubtful; see the notes after them.", "structure": {"cell": {"a": 7.797, "b": 3.754, "c": 8.766, "beta": 108.17}, "sites": [["Rb", "2e", 0.1994, 0.25, 0.3003], ["Zr", "2e", 0.3321, 0.25, 0.823], ["S", "2e", 0.6525, 0.25, 0.3633], ["S", "2e", 0.6786, 0.25, 0.9688], ["F", "2e", 0.0629, 0.25, 0.7609]], "relaxed_in": "r²SCAN+rVV10", "starting_structure": "a calculated one from the Alexandria database"}, "values": {"conductivity_W_per_m_K": null}, "ground_state": {"method": "r²SCAN+rVV10", "program": "dft", "energy_above_hull_meV_per_atom": 0, "magnetic_order": "none"}, "notes_on_the_results": {"notes": ["The conductivity isn't settled, since at 600 K the calculated widths of its phonons are on average 8.9% of their frequencies, and we trust this perturbation theory only up to 8%. The fitted force constants give no imaginary phonon.", "The solution itself came to 0.85 W/(m K), as a mean over directions. That and the figures below may be far off, and count as no values. In our tests, crystals that were too anharmonic mostly came out at 0.4 to 0.9 times their measured conductivities, but CuI at 4 times. The force constants were fitted to the forces in 142 randomly displaced supercells, with Born charges found by perturbation theory with r²SCAN.", "By direction, the solution came to 0.60 W/(m K) along a, 1.59 along b and 0.36 along c, and its principal values are 0.36, 0.62 and 1.59. The lowest lies 4° from c.", "The heat capacity is 1.66 MJ/(m³ K). In displacements as large as classical thermal motion's, the cubic forces are 29% of the harmonic ones. The strongest bonds set that figure, which says little of a loosely held atom. Over all the modes, most of which carry little heat, the phonons' widths are on average 8.9% of their frequencies. Four-phonon collisions make 24% of the scattering of those that carry the heat.", "Half of the heat is carried by phonons below 51 cm⁻¹, and nine tenths below 254, in a spectrum that reaches 564 and whose widest gap runs from 364 to 496. Half is carried by free paths of over 2.9 nm, in modes that hold 2.8% of the heat capacity. Half is carried by phonons that are faster than 2.1 km/s, and half by those that live longer than 1.5 ps. These medians follow whichever modes still carry the heat, so more scattering can raise them. Those figures are of the mean over directions. In the worst one, half of the heat is carried by modes that hold 0.36% of the heat capacity, and the carriers' velocities have a median component that way of 1.4 km/s, and their lifetimes a median of 2.7 ps. In the best, those are 2.7%, 2.0 km/s and 1.3 ps.", "By frequency, in steps of 50 cm⁻¹ from zero, the shares of the heat are 50, 22, 10, 5, 2 and 6%, with 5% above 300. By branch, counted from the lowest at each wavevector, the first 6 carry 21, 23, 9, 7, 2 and 2%, and the other 24 together 35%.", "These are the 8 modes with the largest shares of the heat on this mesh of 1,071 wavevectors, each with its number of equivalent wavevectors, its frequency, speed and lifetime, and their joint share: branch 2 at q = (0, 1/17, 0), ×2, 14 cm⁻¹, 2.7 km/s, 23 ps, 1.7%; branch 2 at q = (1/9, 0, 0), ×2, 13 cm⁻¹, 2.6 km/s, 29 ps, 1.7%; branch 2 at q = (1/9, 1/17, 0), ×4, 19 cm⁻¹, 2.4 km/s, 16 ps, 1.6%; branch 3 at q = (1/9, 0, 0), ×2, 19 cm⁻¹, 3.8 km/s, 11 ps, 1.4%; branch 1 at q = (0, 1/17, 1/7), ×4, 14 cm⁻¹, 2.3 km/s, 12 ps, 1.1%; branch 2 at q = (0, 0, 1/7), ×2, 15 cm⁻¹, 2.6 km/s, 15 ps, 1.0%; branch 3 at q = (1/9, 0, −1/7), ×2, 21 cm⁻¹, 3.2 km/s, 9.1 ps, 1.0%; branch 1 at q = (1/9, 1/17, −1/7), ×4, 17 cm⁻¹, 2.3 km/s, 11 ps, 0.9%. The modes nearest Γ also stand for the longer waves that the mesh misses, so their shares, and those of the lowest frequencies, depend on the mesh. The four-phonon rates are sampled at random, so the lifetime and share of a mode that is scattered mostly that way can be far off.", "It would be 32% higher without four-phonon scattering, the same with one isotope of each element, and 3% lower by relaxation times, which treat every collision as resisting the flow. Tunnelling between modes gives 29% of it, or 0.25 W/(m K), which is left out of the shares of the heat above. Our own correction for the longest sound waves, which phono3py's mesh samples poorly, gives 6% of the conductivity. In grains of 100 nm, whose walls scatter every phonon, it is 0.80 W/(m K), or 94% as much. That includes 0.25 W/(m K) of tunnelling, which was calculated again with the walls' scattering added to the modes' widths. Of the heat in those grains, tunnelling aside, half is carried below 55 cm⁻¹ and nine tenths below 267, and the lowest three branches carry 50%. With tunnelling, the conductivity within such a grain is 0.55 W/(m K) along a, 1.51 along b and 0.34 along c. Tunnelling isn't calculated again for the mean values without four-phonon scattering and with one isotope of each element, but is held at 0.25 W/(m K).", "By the fitted force constants, the lowest optical mode at Γ is 31 cm⁻¹, with 29% of its kinetic energy on Zr, 28% on S (22% on S1), 22% on F and 21% on Rb; and the lowest mode of the waves that double the cell, at q = (1/2, 0, 0), is 15 cm⁻¹, moving the atoms mostly along c, with 39% of its kinetic energy on Zr, 30% on Rb and 25% on S (13% on S1 and 12% on S2). Under 40 cm⁻¹ the fit can be off by tens of cm⁻¹, and can hide a weak instability. A mode can be low because its atoms are heavy, so these shares needn't show which atom is held most loosely.", "At 600 K its phonons are strongly damped. Heat then also shifts their frequencies, which is left out, and can change the value by a third or more.", "A separate calculation of its harmonic spectrum, by frozen waves, found no imaginary mode at its own wavevectors."]}, "run_times": {"this_property": ["Drawing of randomly displaced supercells: 2 s on 4 vCPUs (AMD EPYC).", "r²SCAN+rVV10 single point, 82 runs: from 6 s (50 atoms, 4 k-points) to 30 s (40 atoms, 2×2×2 k-mesh) on 16 vCPUs (Intel Xeon), summing to 15 min.", "r²SCAN+rVV10 single point, 64 runs: from 14 s to 21 s (both of those: 40 atoms, 4 k-points) on 4 vCPUs, summing to 18 min.", "r²SCAN DFPT permittivity and Born charges with their ground state (10 atoms, 60 k-points, further k-points of its own for the field's response): 20 s on 16 vCPUs (Intel Xeon).", "phono3py and FourPhonon, phonon Boltzmann transport with three-phonon scattering and randomly sampled four-phonon processes, after a fit of force constants to given forces (10 atoms, 1,071 three-phonon q-points): 5.3 min on 16 vCPUs (AMD EPYC).", "Together these used 6.6 vCPU-hours."]}}